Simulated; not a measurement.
{"formula": "Cs2TlSbF6", "space_group": "R3", "property": "band gap", "method": {"name": "HSE06, without phonons or spin–orbit coupling, but for the values that name the coupling", "program": "dft", "known_error": "In our tests on ten halides of Tl or Pb, HSE06 without spin–orbit coupling missed the measured gap by 0.3 eV on average, either way."}, "notes": ["The change that spin–orbit coupling makes to the gap is from HSE06 made self-consistent with it.", "In our tests on five halides of Tl or Pb, HSE06's gap with the coupling was 0.4 to 1.0 eV narrower than the measured one.", "Coordinates of k are in the reciprocal axes of the conventional cell."], "structure": {"cell": {"a": 6.992, "c": 15.861}, "sites": [["Cs", "3a", 0, 0, 0], ["Cs", "3a", 0, 0, 0.4967], ["Tl", "3a", 0, 0, 0.2433], ["Sb", "3a", 0, 0, 0.7585], ["F", "9b", 0.1033, 0.3609, 0.8086], ["F", "9b", 0.1542, 0.7346, 0.3439]], "relaxed_in": "r²SCAN", "starting_structure": "a calculated one from the Alexandria database"}, "values": {"band_gap_eV": 4.89, "gap_type": "indirect", "valence_top_at": "Γ", "conduction_bottom_at": "zone-boundary point k = (0, 0.5, 1)", "least_direct_gap_eV": 4.99, "least_direct_gap_at": "Γ", "band_gap_with_spin_orbit_eV": 4.52, "gap_type_with_spin_orbit": "indirect, but nearly direct", "least_direct_gap_with_spin_orbit_eV": 4.53}, "ground_state": {"method": "r²SCAN", "program": "dft", "energy_above_hull_meV_per_atom": 55, "band_gap_eV": 4.24, "band_gap_with_spin_orbit_eV": 3.82, "magnetic_order": "none"}, "run_times": {"this_property": ["HSE06 single point with band energies, 2 runs (10 atoms, 3×3×3 k-mesh): 13 s (bands at 1 k-point) and 26 s (bands at 3 k-points) on 16 vCPUs (Intel Xeon).", "HSE06+SOC single point with band energies (10 atoms, 3×3×3 k-mesh, bands at 3 k-points): 3.4 min on 16 vCPUs (Intel Xeon).", "Together these used 64 vCPU-minutes."]}}